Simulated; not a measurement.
{"formula": "Ca2Bi10O17", "space_group": "P1", "property": "Bader charges", "method": {"name": "r²SCAN+rVV10, with Bader's analysis of the density", "program": "our DFT code", "known_error": "In our tests on over 100 crystals, our DFT code's and VASP's mean charges of an element differed by 0.01 e in the median, and by about 0.3 e at most, in perchlorates, where our DFT code's match a calculation with all the electrons."}, "notes": ["Sites are numbered by element in the order of the structure's list, and are given only where an element's atoms differ by 0.05 e or more.", "A Bader charge is not an oxidation state: in a salt it's usually smaller, and in an alloy it also counts how the atoms share the space.", "Our own script averages the atoms' charges, and gives any maximum of the density on a bond between two like atoms of a non-metal or metalloid to those atoms.", "The values leave out spin–orbit coupling.", "The remaining notes are on the crystal's structure and ground state.", "Without spin–orbit coupling, a wide gap in r²SCAN+rVV10 of an oxide of Bi is typically within about 10% of the measured edge of absorption.", "With spin–orbit coupling a gap in r²SCAN+rVV10 is usually too narrow, so it needn't be nearer the real one than the gap without."], "caution": "The crystal's structure or ground state is in some doubt; see the notes after the results.", "structure": {"cell": {"a": 7.365, "b": 7.161, "c": 9.818, "alpha": 94.36, "beta": 103.15, "gamma": 104.34}, "sites": [["Ca", "1a", 0, 0, 0], ["Ca", "1a", 0.6227, 0.5106, 0.9799], ["Bi", "1a", 0.2355, 0.1349, 0.6963], ["Bi", "1a", 0.2123, 0.6278, 0.6357], ["Bi", "1a", 0.3117, 0.895, 0.3042], ["Bi", "1a", 0.4164, 0.4034, 0.3036], ["Bi", "1a", 0.5182, 1.0058, 1.0177], ["Bi", "1a", 0.6837, 0.1564, 0.6322], ["Bi", "1a", 0.7681, 0.6712, 0.6896], ["Bi", "1a", 0.8203, 0.8345, 0.3311], ["Bi", "1a", 0.9201, 0.3176, 0.2816], ["Bi", "1a", 1.1359, 0.518, 0.9833], ["O", "1a", 0.0316, 0.8154, 0.6373], ["O", "1a", 0.1451, 0.1606, 0.2268], ["O", "1a", 0.1579, 0.5546, 0.2726], ["O", "1a", 0.2424, 0.8179, 0.0822], ["O", "1a", 0.409, 0.4861, 0.1106], ["O", "1a", 0.2692, 0.1425, 0.9085], ["O", "1a", 0.3324, 0.6226, 0.8504], ["O", "1a", 0.3972, 0.9358, 0.6552], ["O", "1a", 0.5492, 0.3247, 0.7452], ["O", "1a", 0.5547, 0.7815, 0.3839], ["O", "1a", 0.5287, 0.1204, 0.2334], ["O", "1a", 0.7673, 0.5376, 0.3114], ["O", "1a", 0.7396, 0.8422, 0.1142], ["O", "1a", 0.7878, 0.2764, 0.0649], ["O", "1a", 0.8258, 0.0154, 0.7759], ["O", "1a", 0.8816, 0.6788, 0.9007], ["O", "1a", 0.9264, 0.4404, 0.6709]], "relaxed_in": "r²SCAN+rVV10", "starting_structure": "a calculated one from the Alexandria database"}, "values": {"mean_charges_e": {"Ca": 1.61, "Bi": 1.82, "O": -1.26}, "charges_of_unlike_sites_e": {"Bi1": 1.76, "Bi2": 1.78, "Bi3": 1.84, "Bi4": 1.84, "Bi5": 1.92, "Bi6": 1.76, "Bi7": 1.82, "Bi8": 1.73, "Bi9": 1.8, "Bi10": 1.92, "O1": -1.23, "O2": -1.33, "O3": -1.27, "O4": -1.23, "O5": -1.24, "O6": -1.25, "O7": -1.25, "O8": -1.24, "O9": -1.27, "O10": -1.24, "O11": -1.24, "O12": -1.25, "O13": -1.29, "O14": -1.27, "O15": -1.25, "O16": -1.29, "O17": -1.27}, "mean_basin_volumes_Å3": {"Ca": 12.0, "Bi": 21.3, "O": 14.5}}, "ground_state": {"method": "r²SCAN+rVV10", "program": "our DFT code", "energy_above_hull_meV_per_atom": 38, "magnetic_order": "none"}, "notes_on_the_results": {"notes": ["The remaining notes are on the crystal's structure and ground state.", "The crystal's relaxation moved far from the starting structure.", "The ground state's band edges weren't searched for again with spin–orbit coupling, so its gap with that may be too wide."]}, "run_times": {"this_property": ["Our DFT code, r²SCAN+rVV10 single point with Bader charges (29 atoms, 80 k-points): 47 s on 16 vCPUs (AMD EPYC)."]}}